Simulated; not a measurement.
{"formula": "CePO4", "space_group": "P2_1/c", "property": "the elastic constants, and the bulk, shear and Young's moduli", "method": {"name": "small strains, starting from the crystal as relaxed in PBE", "program": "our DFT code", "run_in": "PBE", "as_run": ["Our DFT code strained the relaxed crystal, in PBE."], "by_quantity": ["bulk modulus: PBE, Hill's mean"], "in_general": "The cell is strained slightly along each independent direction, its atoms are relaxed, and the elastic constants are read from the stresses, in the ground state's own method and magnetic order. The moduli are Hill's means for a dense polycrystal at 0 K. They say how a perfect crystal gives at first, and nothing of when it yields or breaks. Our DFT code, VASP or ABINIT gives the forces and stresses, and our own scripts fit the constants to them. Outside our DFT code they also relax the atoms, and they correct VASP's stress for its cutoff.", "caveats": ["A shear can turn the partly filled f orbitals, and so soften the crystal far more here than it really does, or even make it seem unstable."]}, "notes": ["Our DFT code strained the relaxed crystal, in PBE.", "A shear can turn the partly filled f orbitals, and so soften the crystal far more here than it really does, or even make it seem unstable."], "values": {"bulk_modulus_in_GPa": 103, "shear_modulus_in_GPa": 48, "Young's_modulus_in_GPa": 124}, "structure": {"cell": {"a": 6.508, "b": 7.106, "c": 8.266, "beta": 125.77}, "sites": [["Ce", "4e", 0.1886, 0.1581, 0.2874], ["P", "4e", 0.3056, 0.6615, 0.1952], ["O", "4e", 0.1149, 0.6703, 0.6173], ["O", "4e", 0.1886, 0.5053, 0.2495], ["O", "4e", 0.3355, 0.6024, 0.0287], ["O", "4e", 0.4203, 0.212, 0.1283]], "relaxed_in": "PBE", "starting_structure": "a measured one from the Crystallography Open Database"}, "notes_on_the_results": {"notes": ["Elastic constants in GPa (atoms relaxed under strains of about 1%, x along a and y in the plane of a and b): C₁₁ = 225, C₁₂ = 69.5, C₁₃ = 69.3, C₂₂ = 174, C₂₃ = 66.9, C₃₃ = 145, C₄₄ = 45.8, C₅₅ = 44.5, C₆₆ = 42.7, C₁₅ = −1.4, C₂₅ = −14.9, C₃₅ = −13.4, C₄₆ = −9.6.", "A polycrystal, by Hill's mean: bulk modulus 103 GPa, shear modulus 47.5 GPa, Young's modulus 124 GPa, Poisson's ratio 0.30."]}, "run_times": {"this_calculation": ["Our DFT code, PBE relaxation in a fixed cell for the elastic constants, 9 runs (24 atoms, 8×8×8 k-mesh, spin-polarised): from 6.2 min (1 step) to 18 min (6 steps) on 16 vCPUs, summing to 1.9 h."]}}